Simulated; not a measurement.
{"material": "amorphous Sc₀.₈Nb₀.₂O₁.₇ on GaN", "family": "amorphous insulators on GaN and silicon carbide", "design": {"channel": "GaN", "host": "Sc", "guest": "Nb", "share": 0.2, "nitrogen": 0}, "what": "one periodic stack of amorphous Sc₀.₈Nb₀.₂O₁.₇ and GaN(0001), with two interfaces", "formula": "Ga120Nb8Sc32H18N120O77", "method": "Quenched from the melt with the learned potential PET-MAD, and partly relaxed in r²SCAN with the channel's inner planes held. The barriers use this stack's line-up, HSE06 edges for the channel, and dielectric-dependent PBE0 edges for the vibrating glass. The channel is two mirrored halves, whose backs are capped with hydrogen and face each other across a gap.", "check_against_measurements": {"summary": "Barriers for holes were compared with 18 photoemission values from three groups, mostly of simple oxides on GaN. A change of insulator within one group's values was 0.63 eV off, against 1.03 eV for predicting no change, but among the metal oxides alone it was hardly better than predicting no change. Barriers for electrons failed the same check (1.6 eV off, no better than no change), and oxynitrides, the interface's own dipole and the other properties are unchecked.", "properties": {"barrier for holes": {"bar": "missed, with an error in a change of 0.63 eV, where 0.5 was allowed and predicting no change gives 1.03", "least_change_taken_as_resolved": "0.65 eV"}}, "failed": {"barrier for electrons": "an error in a change of 1.63 eV, against a bar of 0.50 and 1.60 for predicting no change"}}, "known_limit": "Against 12 measured cases on GaN and SiC, ten of this method's conduction edges were within about 0.8 eV, as often high as low. MgO's was about 3 eV too low, and that of an oxide of Al and Ti 1.5 eV too high. So a change in the barrier for electrons between insulators was no better than predicting none.", "caveats": ["By our own rule, a cell is partly crystallised if its cations' strongest Bragg peak is over half a perfect crystal's. Glassy ones have 0.15 to 0.4 of it, and some lie between.", "The hybrid's gaps of these glasses can miss those of real films by about 2 eV either way. Silica's is 9.9 eV against a measured 8.9 (Afanas'ev and Stesmans, 2000), and MgO's barriers on GaN are 2.3 eV for holes and 0.1 for electrons, against a measured 1.2 and 2.8 (Supardan and colleagues, 2019)."], "quench_ps": 13.8, "partly_crystallised": false, "strongest_bragg_peak_of_the_cations": 0.312, "barriers_ev": {"electrons": 1.121, "holes": 1.297}, "r2scan_gap_at_one_k_point_ev": 2.095, "largest_force_left_ev_angstrom": 0.078, "structure_from_learned_potential": {"lattice_angstrom": [[9.567, 5.524, 0.0], [-9.567, 5.524, 0.0], [0.0, 0.0, 47.122]], "sites_fractional": [["Ga", 0.0056, 0.5037, 0.5979], ["Ga", 0.1699, 0.8356, 0.5964], ["Ga", 0.0013, 0.0013, 0.5938], ["Ga", 0.168, 0.3363, 0.593], ["Ga", 0.3357, 0.6709, 0.596], ["Ga", 0.3349, 0.1662, 0.5949], ["Ga", 0.4989, 0.4979, 0.5955], ["Ga", 0.6603, 0.8297, 0.5946], ["Ga", 0.5016, 0.0023, 0.5952], ["Ga", 0.6695, 0.3341, 0.5951], ["Ga", 0.8367, 0.6707, 0.5949], ["Ga", 0.8354, 0.1677, 0.5942], ["N", 0.1682, 0.6688, 0.5827], ["N", 0.3339, 0.9998, 0.5817], ["N", 0.1683, 0.1677, 0.5811], ["N", 0.337, 0.5053, 0.5817], ["N", 0.4992, 0.8359, 0.5812], ["N", 0.5022, 0.333, 0.5816], ["N", 0.6665, 0.6657, 0.5822], ["N", 0.8304, 0.9979, 0.5817], ["N", 0.6691, 0.1683, 0.5816], ["N", 0.8383, 0.5026, 0.5829], ["N", 0.0036, 0.8342, 0.5816], ["N", 0.9996, 0.3361, 0.5816], ["Ga", 0.1665, 0.6667, 0.5409], ["Ga", 0.3332, 0.9995, 0.5404], ["Ga", 0.1672, 0.1666, 0.5399], ["Ga", 0.3345, 0.5015, 0.5402], ["Ga", 0.4995, 0.8335, 0.5401], ["Ga", 0.5003, 0.3332, 0.5403], ["Ga", 0.6666, 0.6662, 0.5404], ["Ga", 0.8326, 0.9995, 0.5401], ["Ga", 0.6667, 0.1667, 0.5402], ["Ga", 0.8346, 0.5002, 0.5409], ["Ga", 0.0009, 0.8331, 0.5402], ["Ga", 0.9996, 0.3341, 0.5402], ["N", 0.0, 0.5, 0.5267], ["N", 0.1667, 0.8333, 0.5267], ["N", 0.0, 0.0, 0.5267], ["N", 0.1667, 0.3333, 0.5267], ["N", 0.3333, 0.6667, 0.5267], ["N", 0.3333, 0.1667, 0.5267], ["N", 0.5, 0.5, 0.5267], ["N", 0.6667, 0.8333, 0.5267], ["N", 0.5, 0.0, 0.5267], ["N", 0.6667, 0.3333, 0.5267], ["N", 0.8333, 0.6667, 0.5267], ["N", 0.8333, 0.1667, 0.5267], ["Ga", 0.0, 0.5, 0.4852], ["Ga", 0.1667, 0.8333, 0.4852], ["Ga", 0.0, 0.0, 0.4852], ["Ga", 0.1667, 0.3333, 0.4852], ["Ga", 0.3333, 0.6667, 0.4852], ["Ga", 0.3333, 0.1667, 0.4852], ["Ga", 0.5, 0.5, 0.4852], ["Ga", 0.6667, 0.8333, 0.4852], ["Ga", 0.5, 0.0, 0.4852], ["Ga", 0.6667, 0.3333, 0.4852], ["Ga", 0.8333, 0.6667, 0.4852], ["Ga", 0.8333, 0.1667, 0.4852], ["N", 0.1667, 0.6667, 0.4716], ["N", 0.3333, 1.0, 0.4716], ["N", 0.1667, 0.1667, 0.4716], ["N", 0.3333, 0.5, 0.4716], ["N", 0.5, 0.8333, 0.4716], ["N", 0.5, 0.3333, 0.4716], ["N", 0.6667, 0.6667, 0.4716], ["N", 0.8333, 1.0, 0.4716], ["N", 0.6667, 0.1667, 0.4716], ["N", 0.8333, 0.5, 0.4716], ["N", 0.0, 0.8333, 0.4716], ["N", 1.0, 0.3333, 0.4716], ["Ga", 0.1667, 0.6667, 0.4301], ["Ga", 0.3333, 1.0, 0.4301], ["Ga", 0.1667, 0.1667, 0.4301], ["Ga", 0.3333, 0.5, 0.4301], ["Ga", 0.5, 0.8333, 0.4301], ["Ga", 0.5, 0.3333, 0.4301], ["Ga", 0.6667, 0.6667, 0.4301], ["Ga", 0.8333, 1.0, 0.4301], ["Ga", 0.6667, 0.1667, 0.4301], ["Ga", 0.8333, 0.5, 0.4301], ["Ga", 0.0, 0.8333, 0.4301], ["Ga", 1.0, 0.3333, 0.4301], ["N", 0.0, 0.5, 0.4165], ["N", 0.1667, 0.8333, 0.4165], ["N", 0.0, 0.0, 0.4165], ["N", 0.1667, 0.3333, 0.4165], ["N", 0.3333, 0.6667, 0.4165], ["N", 0.3333, 0.1667, 0.4165], ["N", 0.5, 0.5, 0.4165], ["N", 0.6667, 0.8333, 0.4165], ["N", 0.5, 0.0, 0.4165], ["N", 0.6667, 0.3333, 0.4165], ["N", 0.8333, 0.6667, 0.4165], ["N", 0.8333, 0.1667, 0.4165], ["Ga", 0.0, 0.5, 0.375], ["Ga", 0.1667, 0.8333, 0.375], ["Ga", 0.0, 0.0, 0.375], ["Ga", 0.1667, 0.3333, 0.375], ["Ga", 0.3333, 0.6667, 0.375], ["Ga", 0.3333, 0.1667, 0.375], ["Ga", 0.5, 0.5, 0.375], ["Ga", 0.6667, 0.8333, 0.375], ["Ga", 0.5, 0.0, 0.375], ["Ga", 0.6667, 0.3333, 0.375], ["Ga", 0.8333, 0.6667, 0.375], ["Ga", 0.8333, 0.1667, 0.375], ["N", 0.1667, 0.6667, 0.3614], ["N", 0.3333, 1.0, 0.3614], ["N", 0.1667, 0.1667, 0.3614], ["N", 0.3333, 0.5, 0.3614], ["N", 0.5, 0.8333, 0.3614], ["N", 0.5, 0.3333, 0.3614], ["N", 0.6667, 0.6667, 0.3614], ["N", 0.8333, 1.0, 0.3614], ["N", 0.6667, 0.1667, 0.3614], ["N", 0.8333, 0.5, 0.3614], ["N", 0.0, 0.8333, 0.3614], ["N", 1.0, 0.3333, 0.3614], ["H", 0.3333, 1.0, 0.3397], ["H", 0.1667, 0.1667, 0.3397], ["H", 0.3333, 0.5, 0.3397], ["H", 0.5, 0.8333, 0.3397], ["H", 0.6667, 0.6667, 0.3397], ["H", 0.6667, 0.1667, 0.3397], ["H", 0.8333, 0.5, 0.3397], ["H", 0.0, 0.8333, 0.3397], ["H", 1.0, 0.3333, 0.3397], ["Ga", 0.0024, 0.501, 0.001], ["Ga", 0.1663, 0.8302, 0.9997], ["Ga", 0.9991, 0.9996, 1.0], ["Ga", 0.1703, 0.334, 0.9995], ["Ga", 0.3339, 0.6646, 0.9983], ["Ga", 0.3355, 0.1661, 0.9991], ["Ga", 0.5017, 0.5002, 0.9995], ["Ga", 0.6652, 0.8275, 0.9989], ["Ga", 0.4999, 0.9967, 0.0001], ["Ga", 0.6692, 0.3294, 0.0007], ["Ga", 0.8307, 0.6638, 0.0003], ["Ga", 0.8357, 0.1671, 0.9998], ["N", 0.1689, 0.667, 0.0135], ["N", 0.3339, 0.9984, 0.0132], ["N", 0.1672, 0.1654, 0.0131], ["N", 0.335, 0.4988, 0.0138], ["N", 0.5012, 0.831, 0.0128], ["N", 0.502, 0.3322, 0.0125], ["N", 0.6662, 0.6652, 0.0142], ["N", 0.8319, 0.9978, 0.0126], ["N", 0.6678, 0.1628, 0.014], ["N", 0.8339, 0.4985, 0.0141], ["N", 0.9986, 0.832, 0.0131], ["N", 0.0017, 0.3324, 0.0136], ["Ga", 0.1677, 0.6672, 0.0548], ["Ga", 0.3337, 0.0001, 0.0547], ["Ga", 0.167, 0.1668, 0.0547], ["Ga", 0.3334, 0.5, 0.0547], ["Ga", 0.5002, 0.8326, 0.0545], ["Ga", 0.5002, 0.3336, 0.0546], ["Ga", 0.6664, 0.6665, 0.0551], ["Ga", 0.8329, 0.9995, 0.0546], ["Ga", 0.667, 0.166, 0.0551], ["Ga", 0.8335, 0.5, 0.0552], ["Ga", 0.9999, 0.8331, 0.0548], ["Ga", 0.0003, 0.3331, 0.0549], ["N", 0.0, 0.5, 0.0687], ["N", 0.1667, 0.8333, 0.0687], ["N", 0.0, 0.0, 0.0687], ["N", 0.1667, 0.3333, 0.0687], ["N", 0.3333, 0.6667, 0.0687], ["N", 0.3333, 0.1667, 0.0687], ["N", 0.5, 0.5, 0.0687], ["N", 0.6667, 0.8333, 0.0687], ["N", 0.5, 0.0, 0.0687], ["N", 0.6667, 0.3333, 0.0687], ["N", 0.8333, 0.6667, 0.0687], ["N", 0.8333, 0.1667, 0.0687], ["Ga", 0.0, 0.5, 0.1102], ["Ga", 0.1667, 0.8333, 0.1102], ["Ga", 0.0, 0.0, 0.1102], ["Ga", 0.1667, 0.3333, 0.1102], ["Ga", 0.3333, 0.6667, 0.1102], ["Ga", 0.3333, 0.1667, 0.1102], ["Ga", 0.5, 0.5, 0.1102], ["Ga", 0.6667, 0.8333, 0.1102], ["Ga", 0.5, 0.0, 0.1102], ["Ga", 0.6667, 0.3333, 0.1102], ["Ga", 0.8333, 0.6667, 0.1102], ["Ga", 0.8333, 0.1667, 0.1102], ["N", 0.1667, 0.6667, 0.1238], ["N", 0.3333, 1.0, 0.1238], ["N", 0.1667, 0.1667, 0.1238], ["N", 0.3333, 0.5, 0.1238], ["N", 0.5, 0.8333, 0.1238], ["N", 0.5, 0.3333, 0.1238], ["N", 0.6667, 0.6667, 0.1238], ["N", 0.8333, 1.0, 0.1238], ["N", 0.6667, 0.1667, 0.1238], ["N", 0.8333, 0.5, 0.1238], ["N", 0.0, 0.8333, 0.1238], ["N", 1.0, 0.3333, 0.1238], ["Ga", 0.1667, 0.6667, 0.1653], ["Ga", 0.3333, 1.0, 0.1653], ["Ga", 0.1667, 0.1667, 0.1653], ["Ga", 0.3333, 0.5, 0.1653], ["Ga", 0.5, 0.8333, 0.1653], ["Ga", 0.5, 0.3333, 0.1653], ["Ga", 0.6667, 0.6667, 0.1653], ["Ga", 0.8333, 1.0, 0.1653], ["Ga", 0.6667, 0.1667, 0.1653], ["Ga", 0.8333, 0.5, 0.1653], ["Ga", 0.0, 0.8333, 0.1653], ["Ga", 1.0, 0.3333, 0.1653], ["N", 0.0, 0.5, 0.1789], ["N", 0.1667, 0.8333, 0.1789], ["N", 0.0, 0.0, 0.1789], ["N", 0.1667, 0.3333, 0.1789], ["N", 0.3333, 0.6667, 0.1789], ["N", 0.3333, 0.1667, 0.1789], ["N", 0.5, 0.5, 0.1789], ["N", 0.6667, 0.8333, 0.1789], ["N", 0.5, 0.0, 0.1789], ["N", 0.6667, 0.3333, 0.1789], ["N", 0.8333, 0.6667, 0.1789], ["N", 0.8333, 0.1667, 0.1789], ["Ga", 0.0, 0.5, 0.2205], ["Ga", 0.1667, 0.8333, 0.2205], ["Ga", 0.0, 0.0, 0.2205], ["Ga", 0.1667, 0.3333, 0.2205], ["Ga", 0.3333, 0.6667, 0.2205], ["Ga", 0.3333, 0.1667, 0.2205], ["Ga", 0.5, 0.5, 0.2205], ["Ga", 0.6667, 0.8333, 0.2205], ["Ga", 0.5, 0.0, 0.2205], ["Ga", 0.6667, 0.3333, 0.2205], ["Ga", 0.8333, 0.6667, 0.2205], ["Ga", 0.8333, 0.1667, 0.2205], ["N", 0.1667, 0.6667, 0.234], ["N", 0.3333, 1.0, 0.234], ["N", 0.1667, 0.1667, 0.234], ["N", 0.3333, 0.5, 0.234], ["N", 0.5, 0.8333, 0.234], ["N", 0.5, 0.3333, 0.234], ["N", 0.6667, 0.6667, 0.234], ["N", 0.8333, 1.0, 0.234], ["N", 0.6667, 0.1667, 0.234], ["N", 0.8333, 0.5, 0.234], ["N", 0.0, 0.8333, 0.234], ["N", 1.0, 0.3333, 0.234], ["H", 0.3333, 1.0, 0.2557], ["H", 0.1667, 0.1667, 0.2557], ["H", 0.3333, 0.5, 0.2557], ["H", 0.5, 0.8333, 0.2557], ["H", 0.6667, 0.6667, 0.2557], ["H", 0.6667, 0.1667, 0.2557], ["H", 0.8333, 0.5, 0.2557], ["H", 0.0, 0.8333, 0.2557], ["H", 1.0, 0.3333, 0.2557], ["O", 0.1713, 0.3414, 0.6315], ["O", 0.35, 0.7035, 0.635], ["O", 0.5357, 0.3667, 0.7421], ["Sc", 0.244, 0.4734, 0.8087], ["O", 0.5059, 0.5184, 0.9605], ["Sc", 0.1205, 0.1913, 0.7708], ["O", 0.5065, 0.6106, 0.9111], ["O", 0.7638, 0.4726, 0.8545], ["Nb", 0.1641, 0.9974, 0.9437], ["O", 0.332, 0.5979, 0.6834], ["O", 0.1557, 0.988, 0.9067], ["O", 0.1558, 0.4535, 0.909], ["Sc", 0.8365, 0.6568, 0.8774], ["O", 0.844, 0.167, 0.9594], ["Nb", 0.4799, 0.7637, 0.6668], ["O", 0.9754, 0.9782, 0.6322], ["Nb", 0.9014, 0.3277, 0.722], ["O", 0.5619, 0.8617, 0.7369], ["Sc", 0.5322, 0.006, 0.7158], ["O", 0.5986, 0.7045, 0.6872], ["Sc", 0.3428, 0.0102, 0.6591], ["O", 0.7533, 0.6763, 0.7849], ["O", 0.8923, 0.3082, 0.854], ["O", 0.8372, 0.6728, 0.6348], ["O", 0.1715, 0.8444, 0.6367], ["O", 0.3352, 0.6576, 0.9603], ["O", 0.2975, 0.3342, 0.7903], ["Sc", 0.2377, 0.4165, 0.7118], ["O", 0.2027, 0.5426, 0.775], ["O", 0.5167, 0.0105, 0.9608], ["O", 0.7139, 0.1708, 0.7985], ["O", 0.5139, 0.1458, 0.6858], ["O", 0.375, 0.8526, 0.683], ["Sc", 0.1504, 0.7216, 0.8406], ["Sc", 0.396, 0.2116, 0.7144], ["Sc", 0.7958, 0.5578, 0.8149], ["O", 0.9063, 0.4515, 0.7971], ["O", 0.079, 0.4662, 0.6944], ["O", 0.8009, 0.6325, 0.9619], ["Nb", 0.8862, 0.2933, 0.8143], ["O", 0.8392, 0.1642, 0.6346], ["Sc", 0.0743, 0.0831, 0.7052], ["O", 0.5832, 0.2006, 0.9094], ["O", 0.7663, 0.7184, 0.7314], ["O", 0.8986, 0.9237, 0.6838], ["Sc", 0.4949, 0.4608, 0.7774], ["Sc", 0.5993, 0.2396, 0.7699], ["O", 0.6856, 0.8144, 0.9593], ["Sc", 0.4063, 0.6983, 0.7622], ["Sc", 0.3335, 0.5179, 0.9376], ["Sc", 0.6669, 0.1763, 0.6573], ["O", 0.0011, 0.0042, 0.959], ["O", 0.0333, 0.7092, 0.8079], ["Sc", 0.5722, 0.54, 0.7141], ["Nb", 0.9092, 0.8509, 0.7664], ["O", 0.6365, 0.8256, 0.6343], ["O", 0.1714, 0.3483, 0.9605], ["Sc", 0.7174, 0.303, 0.8774], ["Sc", 0.0141, 0.3537, 0.9407], ["O", 0.6536, 0.9662, 0.6825], ["Sc", 0.6756, 0.5037, 0.6524], ["Sc", 0.6893, 0.7794, 0.814], ["O", 0.3191, 0.1533, 0.96], ["Sc", 0.2758, 0.9636, 0.7702], ["Sc", 0.1677, 0.6505, 0.6682], ["Sc", 0.9983, 0.8336, 0.6563], ["O", 0.4698, 0.6222, 0.7967], ["O", 0.9203, 0.9874, 0.7385], ["O", 0.4203, 0.0748, 0.74], ["O", 0.8588, 0.9353, 0.7948], ["O", 0.2253, 0.2195, 0.733], ["O", 0.1135, 0.0044, 0.7755], ["O", 0.5081, 0.0272, 0.6341], ["O", 0.0399, 0.5087, 0.6373], ["O", 0.1247, 0.2543, 0.682], ["Nb", 0.5196, 0.0107, 0.8248], ["O", 0.6919, 0.3125, 0.9617], ["O", 0.0375, 0.2759, 0.8019], ["O", 0.7221, 0.5166, 0.6926], ["O", 0.9917, 0.495, 0.9617], ["O", 0.4096, 0.382, 0.6914], ["O", 0.0271, 0.6548, 0.8748], ["O", 0.6847, 0.3419, 0.635], ["O", 0.7232, 0.5358, 0.9106], ["O", 0.8388, 0.2577, 0.6846], ["O", 0.1639, 0.5436, 0.8407], ["O", 0.3405, 0.8834, 0.8367], ["Sc", 0.8109, 0.9775, 0.6517], ["O", 0.4476, 0.0801, 0.7941], ["Sc", 0.0733, 0.6288, 0.7724], ["Sc", 0.7293, 0.8674, 0.7144], ["O", 0.0288, 0.2845, 0.7376], ["O", 0.0332, 0.7142, 0.685], ["O", 0.016, 0.7621, 0.7508], ["O", 0.418, 0.5434, 0.7394], ["O", 0.4938, 0.4724, 0.6347], ["Sc", 0.3086, 0.3111, 0.6535], ["Nb", 0.657, 0.6472, 0.9327], ["Nb", 0.6532, 0.1391, 0.9373], ["O", 0.5997, 0.1365, 0.8529], ["O", 0.7198, 0.0455, 0.9144], ["O", 0.2801, 0.7919, 0.7649], ["O", 0.7725, 0.7056, 0.8416], ["O", 0.9289, 0.4975, 0.7378], ["O", 0.2218, 0.0523, 0.6878], ["Sc", 0.822, 0.9661, 0.9349], ["O", 0.33, 0.1613, 0.6342], ["O", 0.5971, 0.8979, 0.82], ["Sc", 0.045, 0.4757, 0.8795], ["O", 0.1531, 0.8395, 0.9607], ["Sc", 0.8976, 0.6416, 0.7166], ["Sc", 0.0184, 0.3345, 0.6578], ["Sc", 0.8249, 0.4864, 0.9415], ["O", 0.8758, 0.3775, 0.9096], ["O", 0.8016, 0.8045, 0.9105], ["O", 0.7165, 0.2022, 0.7363], ["O", 0.6207, 0.3964, 0.7956]]}, "structure_after_r2scan": {"lattice_angstrom": [[9.567, 5.524, 0.0], [-9.567, 5.524, 0.0], [0.0, 0.0, 47.122]], "sites_fractional": [["Ga", 0.005, 0.505, 0.5981], ["Ga", 0.1689, 0.8364, 0.5968], ["Ga", 0.0001, 0.0022, 0.5942], ["Ga", 0.167, 0.3371, 0.5934], ["Ga", 0.3348, 0.6721, 0.5963], ["Ga", 0.3341, 0.1675, 0.5951], ["Ga", 0.4974, 0.498, 0.5959], ["Ga", 0.6593, 0.8304, 0.5952], ["Ga", 0.5007, 0.0032, 0.5957], ["Ga", 0.6688, 0.3353, 0.5955], ["Ga", 0.8353, 0.6708, 0.5952], ["Ga", 0.8346, 0.1687, 0.5947], ["N", 0.1676, 0.6699, 0.5828], ["N", 0.3331, 0.0006, 0.582], ["N", 0.1673, 0.1687, 0.5813], ["N", 0.3359, 0.5061, 0.582], ["N", 0.4987, 0.8369, 0.5815], ["N", 0.5017, 0.3339, 0.5817], ["N", 0.6653, 0.6663, 0.5825], ["N", 0.8294, 0.9988, 0.5819], ["N", 0.6684, 0.1694, 0.5819], ["N", 0.8375, 0.5034, 0.583], ["N", 0.0026, 0.8351, 0.5819], ["N", 0.999, 0.3372, 0.5819], ["Ga", 0.1666, 0.667, 0.5411], ["Ga", 0.3331, 0.9997, 0.5406], ["Ga", 0.167, 0.1668, 0.5401], ["Ga", 0.3344, 0.5017, 0.5405], ["Ga", 0.4996, 0.8339, 0.5403], ["Ga", 0.5004, 0.3334, 0.5404], ["Ga", 0.6664, 0.6664, 0.5406], ["Ga", 0.8324, 0.9997, 0.5404], ["Ga", 0.6666, 0.1669, 0.5404], ["Ga", 0.8345, 0.5004, 0.541], ["Ga", 0.0008, 0.8333, 0.5404], ["Ga", 0.9996, 0.3344, 0.5404], ["N", 0.0, 0.5, 0.5267], ["N", 0.1667, 0.8333, 0.5267], ["N", 0.0, 0.0, 0.5267], ["N", 0.1667, 0.3333, 0.5267], ["N", 0.3333, 0.6667, 0.5267], ["N", 0.3333, 0.1667, 0.5267], ["N", 0.5, 0.5, 0.5267], ["N", 0.6667, 0.8333, 0.5267], ["N", 0.5, 0.0, 0.5267], ["N", 0.6667, 0.3333, 0.5267], ["N", 0.8333, 0.6667, 0.5267], ["N", 0.8333, 0.1667, 0.5267], ["Ga", 0.0, 0.5, 0.4852], ["Ga", 0.1667, 0.8333, 0.4852], ["Ga", 0.0, 0.0, 0.4852], ["Ga", 0.1667, 0.3333, 0.4852], ["Ga", 0.3333, 0.6667, 0.4852], ["Ga", 0.3333, 0.1667, 0.4852], ["Ga", 0.5, 0.5, 0.4852], ["Ga", 0.6667, 0.8333, 0.4852], ["Ga", 0.5, 0.0, 0.4852], ["Ga", 0.6667, 0.3333, 0.4852], ["Ga", 0.8333, 0.6667, 0.4852], ["Ga", 0.8333, 0.1667, 0.4852], ["N", 0.1667, 0.6667, 0.4716], ["N", 0.3333, 1.0, 0.4716], ["N", 0.1667, 0.1667, 0.4716], ["N", 0.3333, 0.5, 0.4716], ["N", 0.5, 0.8333, 0.4716], ["N", 0.5, 0.3333, 0.4716], ["N", 0.6667, 0.6667, 0.4716], ["N", 0.8333, 1.0, 0.4716], ["N", 0.6667, 0.1667, 0.4716], ["N", 0.8333, 0.5, 0.4716], ["N", 0.0, 0.8333, 0.4716], ["N", 1.0, 0.3333, 0.4716], ["Ga", 0.1667, 0.6667, 0.4301], ["Ga", 0.3333, 1.0, 0.4301], ["Ga", 0.1667, 0.1667, 0.4301], ["Ga", 0.3333, 0.5, 0.4301], ["Ga", 0.5, 0.8333, 0.4301], ["Ga", 0.5, 0.3333, 0.4301], ["Ga", 0.6667, 0.6667, 0.4301], ["Ga", 0.8333, 1.0, 0.4301], ["Ga", 0.6667, 0.1667, 0.4301], ["Ga", 0.8333, 0.5, 0.4301], ["Ga", 0.0, 0.8333, 0.4301], ["Ga", 1.0, 0.3333, 0.4301], ["N", 0.0, 0.5, 0.4165], ["N", 0.1667, 0.8333, 0.4165], ["N", 0.0, 0.0, 0.4165], ["N", 0.1667, 0.3333, 0.4165], ["N", 0.3333, 0.6667, 0.4165], ["N", 0.3333, 0.1667, 0.4165], ["N", 0.5, 0.5, 0.4165], ["N", 0.6667, 0.8333, 0.4165], ["N", 0.5, 0.0, 0.4165], ["N", 0.6667, 0.3333, 0.4165], ["N", 0.8333, 0.6667, 0.4165], ["N", 0.8333, 0.1667, 0.4165], ["Ga", 0.0, 0.5, 0.375], ["Ga", 0.1667, 0.8333, 0.375], ["Ga", 0.0, 0.0, 0.375], ["Ga", 0.1667, 0.3333, 0.375], ["Ga", 0.3333, 0.6667, 0.375], ["Ga", 0.3333, 0.1667, 0.375], ["Ga", 0.5, 0.5, 0.375], ["Ga", 0.6667, 0.8333, 0.375], ["Ga", 0.5, 0.0, 0.375], ["Ga", 0.6667, 0.3333, 0.375], ["Ga", 0.8333, 0.6667, 0.375], ["Ga", 0.8333, 0.1667, 0.375], ["N", 0.1667, 0.6667, 0.3614], ["N", 0.3333, 1.0, 0.3614], ["N", 0.1667, 0.1667, 0.3614], ["N", 0.3333, 0.5, 0.3614], ["N", 0.5, 0.8333, 0.3614], ["N", 0.5, 0.3333, 0.3614], ["N", 0.6667, 0.6667, 0.3614], ["N", 0.8333, 1.0, 0.3614], ["N", 0.6667, 0.1667, 0.3614], ["N", 0.8333, 0.5, 0.3614], ["N", 0.0, 0.8333, 0.3614], ["N", 1.0, 0.3333, 0.3614], ["H", 0.3333, 1.0, 0.3397], ["H", 0.1667, 0.1667, 0.3397], ["H", 0.3333, 0.5, 0.3397], ["H", 0.5, 0.8333, 0.3397], ["H", 0.6667, 0.6667, 0.3397], ["H", 0.6667, 0.1667, 0.3397], ["H", 0.8333, 0.5, 0.3397], ["H", 0.0, 0.8333, 0.3397], ["H", 1.0, 0.3333, 0.3397], ["Ga", 0.0014, 0.5005, 0.0009], ["Ga", 0.1653, 0.8304, 0.9993], ["Ga", 0.9979, 0.9992, 0.0002], ["Ga", 0.169, 0.3337, 0.9995], ["Ga", 0.3328, 0.6645, 0.9984], ["Ga", 0.3341, 0.1656, 0.9993], ["Ga", 0.4998, 0.4995, 0.9997], ["Ga", 0.6643, 0.8272, 0.999], ["Ga", 0.4993, 0.9965, 0.0003], ["Ga", 0.6685, 0.3286, 0.0006], ["Ga", 0.8292, 0.6629, 0.0005], ["Ga", 0.8342, 0.1662, 0.9999], ["N", 0.1677, 0.6672, 0.0134], ["N", 0.3332, 0.998, 0.0131], ["N", 0.1663, 0.1653, 0.0132], ["N", 0.3339, 0.4986, 0.0138], ["N", 0.5006, 0.8307, 0.0129], ["N", 0.5014, 0.3318, 0.0125], ["N", 0.6649, 0.6647, 0.0142], ["N", 0.8308, 0.9971, 0.0128], ["N", 0.667, 0.1625, 0.0141], ["N", 0.833, 0.4978, 0.0141], ["N", 0.9975, 0.8315, 0.0131], ["N", 0.0006, 0.332, 0.0135], ["Ga", 0.1674, 0.6671, 0.0547], ["Ga", 0.3333, 0.9997, 0.0547], ["Ga", 0.1668, 0.167, 0.0547], ["Ga", 0.3334, 0.5001, 0.0547], ["Ga", 0.5001, 0.8326, 0.0545], ["Ga", 0.5001, 0.3334, 0.0545], ["Ga", 0.6662, 0.6665, 0.0551], ["Ga", 0.8326, 0.9994, 0.0547], ["Ga", 0.6668, 0.166, 0.0552], ["Ga", 0.8334, 0.4999, 0.0552], ["Ga", 0.9997, 0.833, 0.0547], ["Ga", 0.0003, 0.3331, 0.0549], ["N", 0.0, 0.5, 0.0687], ["N", 0.1667, 0.8333, 0.0687], ["N", 0.0, 0.0, 0.0687], ["N", 0.1667, 0.3333, 0.0687], ["N", 0.3333, 0.6667, 0.0687], ["N", 0.3333, 0.1667, 0.0687], ["N", 0.5, 0.5, 0.0687], ["N", 0.6667, 0.8333, 0.0687], ["N", 0.5, 0.0, 0.0687], ["N", 0.6667, 0.3333, 0.0687], ["N", 0.8333, 0.6667, 0.0687], ["N", 0.8333, 0.1667, 0.0687], ["Ga", 0.0, 0.5, 0.1102], ["Ga", 0.1667, 0.8333, 0.1102], ["Ga", 0.0, 0.0, 0.1102], ["Ga", 0.1667, 0.3333, 0.1102], ["Ga", 0.3333, 0.6667, 0.1102], ["Ga", 0.3333, 0.1667, 0.1102], ["Ga", 0.5, 0.5, 0.1102], ["Ga", 0.6667, 0.8333, 0.1102], ["Ga", 0.5, 0.0, 0.1102], ["Ga", 0.6667, 0.3333, 0.1102], ["Ga", 0.8333, 0.6667, 0.1102], ["Ga", 0.8333, 0.1667, 0.1102], ["N", 0.1667, 0.6667, 0.1238], ["N", 0.3333, 1.0, 0.1238], ["N", 0.1667, 0.1667, 0.1238], ["N", 0.3333, 0.5, 0.1238], ["N", 0.5, 0.8333, 0.1238], ["N", 0.5, 0.3333, 0.1238], ["N", 0.6667, 0.6667, 0.1238], ["N", 0.8333, 1.0, 0.1238], ["N", 0.6667, 0.1667, 0.1238], ["N", 0.8333, 0.5, 0.1238], ["N", 0.0, 0.8333, 0.1238], ["N", 1.0, 0.3333, 0.1238], ["Ga", 0.1667, 0.6667, 0.1653], ["Ga", 0.3333, 1.0, 0.1653], ["Ga", 0.1667, 0.1667, 0.1653], ["Ga", 0.3333, 0.5, 0.1653], ["Ga", 0.5, 0.8333, 0.1653], ["Ga", 0.5, 0.3333, 0.1653], ["Ga", 0.6667, 0.6667, 0.1653], ["Ga", 0.8333, 1.0, 0.1653], ["Ga", 0.6667, 0.1667, 0.1653], ["Ga", 0.8333, 0.5, 0.1653], ["Ga", 0.0, 0.8333, 0.1653], ["Ga", 1.0, 0.3333, 0.1653], ["N", 0.0, 0.5, 0.1789], ["N", 0.1667, 0.8333, 0.1789], ["N", 0.0, 0.0, 0.1789], ["N", 0.1667, 0.3333, 0.1789], ["N", 0.3333, 0.6667, 0.1789], ["N", 0.3333, 0.1667, 0.1789], ["N", 0.5, 0.5, 0.1789], ["N", 0.6667, 0.8333, 0.1789], ["N", 0.5, 0.0, 0.1789], ["N", 0.6667, 0.3333, 0.1789], ["N", 0.8333, 0.6667, 0.1789], ["N", 0.8333, 0.1667, 0.1789], ["Ga", 0.0, 0.5, 0.2205], ["Ga", 0.1667, 0.8333, 0.2205], ["Ga", 0.0, 0.0, 0.2205], ["Ga", 0.1667, 0.3333, 0.2205], ["Ga", 0.3333, 0.6667, 0.2205], ["Ga", 0.3333, 0.1667, 0.2205], ["Ga", 0.5, 0.5, 0.2205], ["Ga", 0.6667, 0.8333, 0.2205], ["Ga", 0.5, 0.0, 0.2205], ["Ga", 0.6667, 0.3333, 0.2205], ["Ga", 0.8333, 0.6667, 0.2205], ["Ga", 0.8333, 0.1667, 0.2205], ["N", 0.1667, 0.6667, 0.234], ["N", 0.3333, 1.0, 0.234], ["N", 0.1667, 0.1667, 0.234], ["N", 0.3333, 0.5, 0.234], ["N", 0.5, 0.8333, 0.234], ["N", 0.5, 0.3333, 0.234], ["N", 0.6667, 0.6667, 0.234], ["N", 0.8333, 1.0, 0.234], ["N", 0.6667, 0.1667, 0.234], ["N", 0.8333, 0.5, 0.234], ["N", 0.0, 0.8333, 0.234], ["N", 1.0, 0.3333, 0.234], ["H", 0.3333, 1.0, 0.2557], ["H", 0.1667, 0.1667, 0.2557], ["H", 0.3333, 0.5, 0.2557], ["H", 0.5, 0.8333, 0.2557], ["H", 0.6667, 0.6667, 0.2557], ["H", 0.6667, 0.1667, 0.2557], ["H", 0.8333, 0.5, 0.2557], ["H", 0.0, 0.8333, 0.2557], ["H", 1.0, 0.3333, 0.2557], ["O", 0.1677, 0.3423, 0.6319], ["O", 0.3474, 0.708, 0.6351], ["O", 0.5288, 0.3725, 0.7423], ["Sc", 0.2339, 0.4761, 0.809], ["O", 0.5007, 0.5157, 0.9606], ["Sc", 0.1091, 0.1949, 0.771], ["O", 0.5027, 0.61, 0.9112], ["O", 0.752, 0.4739, 0.855], ["Nb", 0.1616, 0.0003, 0.9437], ["O", 0.3256, 0.6036, 0.6835], ["O", 0.1503, 0.9981, 0.9068], ["O", 0.15, 0.4519, 0.9091], ["Sc", 0.8265, 0.6584, 0.8782], ["O", 0.8419, 0.1659, 0.9597], ["Nb", 0.4752, 0.7703, 0.6672], ["O", 0.9731, 0.9814, 0.6326], ["Nb", 0.8986, 0.3363, 0.7224], ["O", 0.5554, 0.8684, 0.7375], ["Sc", 0.5313, 0.0167, 0.7168], ["O", 0.5915, 0.7118, 0.6881], ["Sc", 0.3403, 0.0149, 0.6594], ["O", 0.7466, 0.6828, 0.786], ["O", 0.8824, 0.3112, 0.8538], ["O", 0.8342, 0.6738, 0.635], ["O", 0.1682, 0.846, 0.6371], ["O", 0.3327, 0.6578, 0.9604], ["O", 0.2861, 0.3375, 0.7902], ["Sc", 0.234, 0.424, 0.712], ["O", 0.1944, 0.5491, 0.7755], ["O", 0.5184, 0.0091, 0.9611], ["O", 0.7005, 0.1721, 0.7986], ["O", 0.5106, 0.1515, 0.686], ["O", 0.3706, 0.8583, 0.6832], ["Sc", 0.1396, 0.7238, 0.8419], ["Sc", 0.3905, 0.2167, 0.7147], ["Sc", 0.7852, 0.5614, 0.8158], ["O", 0.8937, 0.4515, 0.797], ["O", 0.0735, 0.4716, 0.6949], ["O", 0.7961, 0.6283, 0.9622], ["Nb", 0.8742, 0.294, 0.8142], ["O", 0.8373, 0.1672, 0.635], ["Sc", 0.0698, 0.0867, 0.7054], ["O", 0.5781, 0.1973, 0.91], ["O", 0.7567, 0.7244, 0.7328], ["O", 0.8937, 0.9232, 0.6844], ["Sc", 0.4824, 0.4632, 0.7775], ["Sc", 0.5915, 0.2464, 0.7706], ["O", 0.6842, 0.8131, 0.9594], ["Sc", 0.3978, 0.7046, 0.7634], ["Sc", 0.3278, 0.5181, 0.9373], ["Sc", 0.6644, 0.1779, 0.658], ["O", 0.9982, 0.0041, 0.9595], ["O", 0.018, 0.7066, 0.8096], ["Sc", 0.5655, 0.5463, 0.7146], ["Nb", 0.8995, 0.857, 0.7675], ["O", 0.6361, 0.8292, 0.6348], ["O", 0.1688, 0.3489, 0.9606], ["Sc", 0.7069, 0.3031, 0.8776], ["Sc", 0.0095, 0.3497, 0.9406], ["O", 0.6511, 0.9734, 0.6827], ["Sc", 0.6725, 0.5056, 0.6529], ["Sc", 0.6767, 0.7817, 0.8147], ["O", 0.3165, 0.1547, 0.9603], ["Sc", 0.2658, 0.9702, 0.7706], ["Sc", 0.1631, 0.6561, 0.6686], ["Sc", 0.9937, 0.8355, 0.6565], ["O", 0.4595, 0.6239, 0.7969], ["O", 0.9152, 0.9948, 0.739], ["O", 0.4139, 0.0788, 0.7403], ["O", 0.8449, 0.9402, 0.7952], ["O", 0.2185, 0.2187, 0.7335], ["O", 0.1011, 0.008, 0.7775], ["O", 0.5057, 0.0288, 0.6345], ["O", 0.0369, 0.5124, 0.6375], ["O", 0.1191, 0.2586, 0.6827], ["Nb", 0.5055, 0.0136, 0.8245], ["O", 0.692, 0.3112, 0.9618], ["O", 0.0275, 0.2795, 0.802], ["O", 0.7181, 0.5262, 0.6932], ["O", 0.9893, 0.4925, 0.9617], ["O", 0.4028, 0.3881, 0.692], ["O", 0.016, 0.6531, 0.876], ["O", 0.683, 0.3443, 0.6354], ["O", 0.7154, 0.5307, 0.9112], ["O", 0.836, 0.262, 0.6851], ["O", 0.1549, 0.5473, 0.841], ["O", 0.3261, 0.8901, 0.8368], ["Sc", 0.8084, 0.9805, 0.6524], ["O", 0.4358, 0.0895, 0.7946], ["Sc", 0.0637, 0.6337, 0.7737], ["Sc", 0.7234, 0.8739, 0.7152], ["O", 0.0252, 0.293, 0.7383], ["O", 0.0311, 0.7216, 0.686], ["O", 0.0092, 0.7692, 0.752], ["O", 0.4085, 0.5478, 0.7399], ["O", 0.4905, 0.4724, 0.635], ["Sc", 0.3025, 0.3109, 0.6541], ["Nb", 0.6504, 0.6421, 0.9333], ["Nb", 0.6525, 0.1374, 0.9373], ["O", 0.5898, 0.1362, 0.8531], ["O", 0.7213, 0.0453, 0.9144], ["O", 0.2726, 0.7993, 0.7673], ["O", 0.7594, 0.7072, 0.8424], ["O", 0.9237, 0.505, 0.738], ["O", 0.2203, 0.0613, 0.6875], ["Sc", 0.8208, 0.9621, 0.9345], ["O", 0.3276, 0.1641, 0.6342], ["O", 0.5777, 0.8967, 0.8186], ["Sc", 0.0368, 0.475, 0.8798], ["O", 0.1506, 0.8411, 0.9604], ["Sc", 0.8927, 0.6511, 0.7174], ["Sc", 0.0146, 0.3387, 0.6581], ["Sc", 0.8236, 0.4855, 0.9415], ["O", 0.8685, 0.3727, 0.9098], ["O", 0.7987, 0.7993, 0.9107], ["O", 0.7126, 0.21, 0.7366], ["O", 0.6092, 0.401, 0.796]]}, "definitions": "The barrier for holes is the channel's valence edge less the insulator's, and that for electrons is the insulator's conduction edge less the channel's. By our own rule, the glass's valence edge passes over one filled level for every 20 anions, which in oxides usually puts it 0.2 to 0.7 eV under the highest, and with nitrogen can put it further. Its conduction edge passes over up to as many empty levels that are spread over fewer than ten atoms.", "run_times": ["r²SCAN and HSE06 on the channel's crystal (4 atoms): 11 s on 16 vCPUs (Intel Xeon).", "melt, quench and vibrations of the glass with PET-MAD, 6 runs (108 atoms): 2,754 to 2,903 s each on 4 vCPUs (AMD EPYC).", "r²SCAN relaxation of the glass in the DFT code, 6 runs (108 atoms): 147 to 1,071 s each on 16 vCPUs (AMD EPYC, Intel Xeon).", "levels of the glass in the DFT code, once with HSE06 and twice with dielectric-dependent PBE0, 6 runs (108 atoms): 247 to 573 s each on 16 vCPUs (AMD EPYC, Intel Xeon).", "melt and quench of the insulator on the channel with PET-MAD, 10 runs (285 atoms): 665 to 1,555 s each on 16 vCPUs (AMD EPYC, Intel Xeon).", "r²SCAN relaxation of the stack in the DFT code, 10 runs (375 atoms): 385 to 1,239 s each on 16 vCPUs (AMD EPYC, Intel Xeon)."]}